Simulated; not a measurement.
{"formula": "C15H13AgN8O3", "space_group": "P-1", "property": "refractive index and optical absorption", "method": {"name": "r²SCAN+rVV10 by independent particles, moved to HSE06's gap, without excitons, local fields, phonons or spin–orbit coupling", "program": "dft", "known_error": "In our tests on 54 crystals with direct gaps over 1.2 eV, it missed the refractive index measured below the gap by 3% on average, while Abbe numbers were about a quarter too high, and absorption near the edge was often only half the measured."}, "notes": ["Local fields would lower the index and the absorption most for light polarised perpendicular to its chains.", "The onsets share the error of HSE06's gap. In our tests on 80 compounds of Cu or Ag, HSE06 missed the measured gap by 0.35 eV on average, and was usually too narrow.", "Coordinates of k are in the reciprocal axes of the conventional cell.", "The remaining notes are on the crystal's structure and ground state.", "r²SCAN+rVV10 puts Cu's and Ag's filled d levels too high, so such a compound's gap is typically 0.6 to 1.1 eV too narrow, and can close."], "structure": {"cell": {"a": 8.977, "b": 9.051, "c": 11.795, "alpha": 90.5, "beta": 107.34, "gamma": 114.48}, "sites": [["Ag", "2i", 0.1291, 0.4117, 0.1634], ["C", "2i", 0.1221, 0.6365, 0.6725], ["C", "2i", 0.1653, 0.7915, 0.1061], ["C", "2i", 0.1624, 0.2631, 0.6283], ["C", "2i", 0.1686, 0.8036, 0.6683], ["C", "2i", 0.1909, 0.5529, 0.6187], ["C", "2i", 0.2293, 0.1821, 0.9015], ["C", "2i", 0.284, 0.8803, 0.6083], ["C", "2i", 0.2975, 0.8779, 0.2193], ["C", "2i", 0.3052, 0.1875, 0.023], ["C", "2i", 0.3103, 0.6302, 0.5598], ["C", "2i", 0.3433, 0.2645, 0.8403], ["C", "2i", 0.3538, 0.7951, 0.5557], ["C", "2i", 0.401, 0.6493, 0.9801], ["C", "2i", 0.4766, 0.6526, 0.1028], ["C", "2i", 0.4864, 0.2698, 0.0811], ["O", "2i", 0.127, 0.1424, 0.2283], ["O", "2i", 0.2038, 0.0745, 0.4054], ["O", "2i", 0.2588, 0.3289, 0.3865], ["N", "2i", 0.0159, 0.5273, 0.7266], ["N", "2i", 0.0156, 0.3855, 0.7098], ["N", "2i", 0.0606, 0.7244, 0.0146], ["N", "2i", 0.1177, 0.3966, 0.6434], ["N", "2i", 0.1981, 0.1828, 0.3409], ["N", "2i", 0.3205, 0.2894, 0.7235], ["N", "2i", 0.4045, 0.582, 0.1878], ["N", "2i", 0.4741, 0.3842, 0.7094], ["H", "2i", 0.0552, 0.149, 0.6313], ["H", "2i", 0.0906, 0.1172, 0.857], ["H", "2i", 0.1182, 0.8686, 0.7124], ["H", "2i", 0.1869, 0.2611, 0.5433], ["H", "2i", 0.2232, 0.1289, 0.076], ["H", "2i", 0.2527, 0.9462, 0.2669], ["H", "2i", 0.2616, 0.5856, 0.9367], ["H", "2i", 0.3238, 0.7895, 0.2742], ["H", "2i", 0.322, 1.009, 0.6002], ["H", "2i", 0.3664, 0.5663, 0.521], ["H", "2i", 0.4156, 0.9619, 0.2033], ["H", "2i", 0.4473, 0.8614, 0.5121], ["H", "2i", 0.4629, 0.7301, 0.8231]], "relaxed_in": "r²SCAN+rVV10", "starting_structure": "a measured one from the Crystallography Open Database"}, "values": {"refractive_index_at_long_wavelengths": 1.76, "electronic_permittivity": 3.11, "refractive_index_at_589_nm": 1.81, "refractive_index_at_589_nm_by_polarisation": {"at 32° from b": 1.71, "at 56° from c": 1.79, "at 35° from c": 1.91}, "birefringence_at_long_wavelengths": 0.178, "birefringence_at_589_nm": 0.197, "abbe_number": 25, "onset_of_direct_absorption_at_1_per_μm_eV": 4.3, "onset_above_band_gap_eV": 0.34, "onset_of_direct_absorption_at_10_per_μm_eV": 4.75, "direct_absorption_at_589_nm_per_μm": 0, "efficiency_of_an_ideal_solar_cell_0.5_μm_thick_by_direct_absorption_percent": 0.0}, "ground_state": {"method": "r²SCAN+rVV10", "program": "dft", "energy_above_hull_meV_per_atom": 380, "magnetic_order": "none"}, "notes_on_the_results": {"notes": ["Every transition is moved up by 1.30 eV, which makes the least direct gap 4.00 eV, as in HSE06. The band gap in HSE06 is 3.96 eV, and without phonons nothing is absorbed between the two.", "The transition across r²SCAN+rVV10's least direct gap, at the zone-boundary point k = (0.5, −0.5, 0), is forbidden or nearly so: its Kane energy 2|p|²/m is under 0.01 eV. The first transition at that point whose mean Kane energy is 1 eV or more lies 1.50 eV higher.", "Direct absorption that is under 1 per μm, but can still matter in a thick piece, begins at the least direct gap of 4.00 eV.", "Some polarisation reaches 1 per μm at 4.03 eV, and at 4.44 eV all of them do, a spread of 0.41 eV. The first polarisation lies at 34° from a and the last at 24° from b, 74° apart. In between, the strongest absorption falls back to 0.69 per μm, at 4.24 eV.", "Up to 11 eV, the mean ε₂, smoothed by 0.1 eV, has peaks of 4.5 at 5.6 eV, 5.8 at 7.0 eV and 2.1 at 9.9 eV."]}, "run_times": {"this_property": ["HSE06 single point with band energies (80 atoms, 12 k-points, bands at 6 k-points): 63 s on 32 vCPUs (Intel Xeon).", "r²SCAN+rVV10 single point with independent-particle optics (80 atoms, 24 k-points, 346 bands, k·p interpolation between the k-points): 1.7 min on 16 vCPUs (AMD EPYC).", "r²SCAN+rVV10 single point with independent-particle optics (80 atoms, 24 k-points, 1 k-point for the optics, 113 empty bands): 54 s on 16 vCPUs (AMD EPYC).", "Together these used 76 vCPU-minutes."]}}